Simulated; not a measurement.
{"formula": "K5H3Br2", "space_group": "C2/m", "property": "Bader charges", "method": {"name": "r²SCAN+rVV10, with Bader's analysis of the density", "program": "our DFT code", "known_error": "In our tests on over 100 crystals, our DFT code's and VASP's mean charges of an element differed by 0.01 e in the median, and by about 0.3 e at most, in perchlorates, where our DFT code's match a calculation with all the electrons."}, "notes": ["A Bader charge is not an oxidation state: in a salt it's usually smaller, and in an alloy it also counts how the atoms share the space.", "Our own script averages the atoms' charges, and gives any maximum of the density on a bond between two like atoms of a non-metal or metalloid to those atoms.", "The remaining notes are on the crystal's structure and ground state.", "The gap in r²SCAN+rVV10 is typically 20 to 30% too narrow, by our tests."], "values": {"mean_charges_e": {"K": 0.8, "H": -0.78, "Br": -0.84}, "mean_basin_volumes_Å3": {"K": 23.2, "H": 22.0, "Br": 46.7}}, "structure": {"cell": {"a": 14.731, "b": 4.292, "c": 10.59, "beta": 124.72}, "sites": [["K", "2a", 0, 0, 0], ["K", "4i", 0.0817, 0, 0.4086], ["K", "4i", 0.3083, 0, 0.182], ["H", "2d", 0, 0.5, 0.5], ["H", "4i", 0.1142, 0, 0.8764], ["Br", "4i", 0.3256, 0, 0.733]], "relaxed_in": "r²SCAN+rVV10", "starting_structure": "a calculated one from the Alexandria database"}, "ground_state": {"method": "r²SCAN+rVV10", "program": "our DFT code", "energy_above_hull_meV_per_atom": 17, "magnetic_order": "none"}, "run_times": {"this_property": ["Our DFT code, r²SCAN+rVV10 single point with Bader charges (10 atoms, 144 k-points): 6 s on 16 vCPUs (Intel Xeon)."]}}